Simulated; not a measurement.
{"property": "core-level binding energies and their shifts (XPS)", "surface": "bare Ru(0001)", "species": "Mo(C6H6)2 (bis(benzene)molybdenum), adsorbed whole. Its Mo is bonded to 4 Ru of the surface; 5 of its C are each bonded to 1 Ru of the surface; 1 of its C is bonded to 2 Ru of the surface. Within the adsorbate 4 Mo–C bonds opened.", "structure_from": "r²SCAN+rVV10 in our DFT code relaxed it, after a search with a learned potential. It's the lowest structure found in which the adsorbate stays whole, but the search also met a lower product of a reaction. In that functional it lies at -3.73 eV from the clean slab and the free adsorbate.", "series": ["Core levels after adsorption of compounds of Mo on bare Ru(0001), changing the ligands", "Core levels after adsorption of Mo(C6H6)2 on the close-packed faces of bare metals, changing the metal", "Core levels after adsorption of Mo(C6H6)2 on the metals, nitrides and oxides that meet in selective deposition, changing the surface", "Core levels after adsorption of Mo(C6H6)2 on Ru(0001), changing how the surface is ended"], "slab": "The slab was cut from the bulk crystal, with 4 atomic layers. The lowest 2 are held at the bulk's places. Here its cell has 64 Ru, Mo, 12 C and 12 H in all, on 1.01 nm², which makes 0.99 of the added species per nm².", "definition": "A binding energy is the energy that takes one electron out of that atom's core shell, with the other electrons relaxed and the nuclei held, as in the main line of an X-ray photoelectron spectrum (XPS). It counts from the Fermi level. For a shift from a gas, the clean face's work function is added. A shift is this line less the other, so that a positive one is a higher binding energy. Its initial-state part is the change in the depth of the shell's Kohn–Sham level without a hole, and its final-state part is the rest, which is negative where the hole is better screened. Satellites, multiplets and vibrations are left out.", "method": "Plane-wave PAW DFT in VASP 6.6.1, in r²SCAN, RPBE and PBEsol, all on that one structure, with a cutoff of 450 eV, real-space projectors, Gaussian smearing of 0.15 eV, a shifted 3×3 mesh, and the Coulomb kernel cut off across the vacuum. The PAW files are Ru, Mo_sv, C and H. Each energy is the difference of two self-consistent total energies, with and without the hole (ΔSCF). The hole is spherical and has no spin, and the rest of the core is frozen. The runs have no spin. The electron goes to the Fermi level. Our own classical correction, for a charge and its mirror image with the calculated dipole, takes out the repulsion of the hole's periodic images. Charges are Bader's, from critic2, and count the hole's own. They're only a rough guide to a shift, since a hole makes its atom's basin swell, and the border between two atoms of one element moves easily. So a species' gain of Bader electrons overstates what the hole draws from the slab, most of all where its atom is bonded to the surface. A bond here is a distance within about 0.4 Å of the sum of two covalent radii.", "scale": "The calculation gives only differences, so each functional is made to match one measured line of each element, which no shift depends on: Mo 3d5/2 at 227.9 eV from the Fermi level in molybdenum (as given by the X-Ray Data Booklet); C 1s at 290.84 eV in CH4 gas (as given by Wang and Chong, 2025); Ru 3d5/2 at 280 eV from the Fermi level in ruthenium (as given by the X-Ray Data Booklet).", "known_errors": "Our lab check was on faces of metals, clean and with atoms or small molecules. r²SCAN missed 19 measured shifts of the substrate's own top atoms by 0.07 eV on average, or 20% of their mean size (RPBE by 0.06 eV and PBEsol by 0.06 eV), and by 0.1 at most, and had the right sign in 15 of the 15 of 0.2 eV or more. It missed 34 binding energies by 0.20 eV on average, or 0.05% (RPBE by 0.26 eV and PBEsol by 0.27 eV), and by 0.7 at most. In a change of those from one species or surface to another it missed by 0.29 eV, or 23% of the changes' mean size. That met our own marks. It had no case like this one, with such a species on this sort of substrate, so these values' errors may be larger. A transition metal's own line in a compound is less sure: r²SCAN missed 6 measured shifts of Ti, Cr, Fe and Co between gases by 0.45 eV on average, or 18% (HSE06 by 0.30 eV). The scale of Mo is set in a metallic crystal, and carries over to other materials less well. On such scales r²SCAN's binding energies of gases were off from measurements by -0.1 to +0.1 eV for Sn, -1.2 to -0.3 eV for Ti, -1.1 to -0.3 eV for Cr, +0.3 to +0.4 eV for Fe and +0.2 to +0.9 eV for Co (at most 0.3%), and no other element was tested. A distance between such a line and another element's has that error too, and shifts between like compounds should be surer. On the molecules by which we chose the PAW files, r²SCAN's shifts differed on average from those of all-electron PySCF, whose whole core relaxes, by 0.17 eV for Mo (3%; 4 molecules; 0.04 eV in the final-state part alone), 0.05 eV for C (1%; 10 molecules; 0.03 eV in the final-state part alone) and 0.34 eV for Ru (5%; 3 molecules; 0.07 eV in the final-state part alone). In tests on Al, Cu or Ru, a line moved by 0.02 eV on average and 0.07 at most with the holes twice as far apart, at the same coverage (6 holes, in PBEsol); by 0.01 eV on average and 0.02 at most with a finer k-mesh (6 holes, in PBEsol); by 0.04 eV on average and 0.14 at most with a cutoff of 600 eV and exact projectors (6 holes, in r²SCAN). At the top of a tall species the holes' distance moved one by 0.11 eV. No thicker slab of a metal was tested. No shift of a surface species from a free molecule was checked against measurements, and such a one also has the error of the face's vacuum level. The lines are for this coverage, and include the field of the species in the other cells. In three PBEsol tests outside metals, a quarter of the coverage moved a line by 0.14 to 0.37 eV, or 14 to 27% of the species' change to the vacuum level. A line also depends on its structure: bonds 0.02 Å shorter moved one molecule's Hf 4f by 0.22 eV.", "doubts_on_the_structure": ["It counts as whole, but has 4 Mo–C bonds stretched by over 18%, and so has gone part of the way to a reaction."], "not_calculated": "The lines of 1 further sort of atom in or beside the species.", "substrate": {"about": "Its own lines are of a hole in a supercell of 96 atoms of the bulk crystal, at the slab's calculated lattice. The scales' crystals have lattices of their own, so even a pure metal's line can differ a little from the one that sets its scale.", "binding_energy_eV": {"Ru 3d5/2": {"r²SCAN": 279.99, "RPBE": 280.0, "PBEsol": 279.99}}, "clean_face's_work_function_eV": {"r²SCAN": 5.05, "RPBE": 4.87, "PBEsol": 5.17}, "work_function_with_the_species_in_r²SCAN_eV": 3.3}, "lines": [{"line": "Mo 3d5/2", "atom": "Mo1", "which_is": "Mo in Mo(C6H6)2, bonded to 8 C, and to 4 Ru of the surface", "atoms_like_it_with_itself": 1, "bond_lengths_ang": {"C": "2.23 to 2.44", "surface Ru": [2.41, 2.59, 2.99, 3.12]}, "height_over_the_clean_face's_outermost_heavy_atom_ang": 2.1, "binding_energy_eV": {"r²SCAN": 227.96, "RPBE": 227.93, "PBEsol": 227.95}, "shifts": [{"from": "free Mo(C6H6)2's Mo bonded to 12 C", "eV": {"r²SCAN": 0.58, "RPBE": 0.35, "PBEsol": 0.56}, "initial-state_part_in_r²SCAN_eV": 3.46, "final-state_part_in_r²SCAN_eV": -2.88}], "in_r²SCAN": {"bader_charge_without_and_with_the_hole_e": [1.05, 0.64], "species'_gain_of_bader_electrons_with_the_hole": 1.18, "correction_for_the_hole's_images_already_included_eV": 0.0}}, {"line": "C 1s", "atom": "C2", "which_is": "C in Mo(C6H6)2, bonded to H and 2 C, and to 2 Ru of the surface", "atoms_like_it_with_itself": 1, "bond_lengths_ang": {"H": [1.11], "C": [1.46, 1.47], "surface Ru": [2.34, 2.56]}, "height_over_the_clean_face's_outermost_heavy_atom_ang": 1.9, "binding_energy_eV": {"r²SCAN": 284.67, "RPBE": 284.67, "PBEsol": 284.79}, "shifts": [{"from": "free Mo(C6H6)2's C bonded to H, 2 C and Mo", "eV": {"r²SCAN": -0.23, "RPBE": -0.35, "PBEsol": -0.11}, "initial-state_part_in_r²SCAN_eV": 2.32, "final-state_part_in_r²SCAN_eV": -2.55}], "in_r²SCAN": {"bader_charge_without_and_with_the_hole_e": [-0.18, -1.16], "species'_gain_of_bader_electrons_with_the_hole": 0.9, "correction_for_the_hole's_images_already_included_eV": 0.0}}, {"line": "C 1s", "atom": "C3", "which_is": "C in Mo(C6H6)2, bonded to H and 2 C, and to Ru of the surface", "atoms_like_it_with_itself": 2, "bond_lengths_ang": {"H": [1.09], "C": [1.44, 1.48], "surface Ru": [2.17]}, "height_over_the_clean_face's_outermost_heavy_atom_ang": 2.2, "binding_energy_eV": {"r²SCAN": 283.81, "RPBE": 283.85, "PBEsol": 283.95}, "shifts": [{"from": "free Mo(C6H6)2's C bonded to H, 2 C and Mo", "eV": {"r²SCAN": -1.08, "RPBE": -1.17, "PBEsol": -0.95}, "initial-state_part_in_r²SCAN_eV": 1.3, "final-state_part_in_r²SCAN_eV": -2.38}], "in_r²SCAN": {"bader_charge_without_and_with_the_hole_e": [-0.09, -1.14], "species'_gain_of_bader_electrons_with_the_hole": 0.92, "range_of_the_like_atoms'_initial-state_shifts_from_this_one_eV": [0.0, 0.18], "correction_for_the_hole's_images_already_included_eV": 0.0}}, {"line": "C 1s", "atom": "C4", "which_is": "C in Mo(C6H6)2, bonded to H and 2 C, and to Ru of the surface", "atoms_like_it_with_itself": 1, "bond_lengths_ang": {"H": [1.1], "C": [1.44, 1.45], "surface Ru": [2.42]}, "height_over_the_clean_face's_outermost_heavy_atom_ang": 2.0, "binding_energy_eV": {"r²SCAN": 284.51, "RPBE": 284.51, "PBEsol": 284.62}, "shifts": [{"from": "free Mo(C6H6)2's C bonded to H, 2 C and Mo", "eV": {"r²SCAN": -0.38, "RPBE": -0.51, "PBEsol": -0.29}, "initial-state_part_in_r²SCAN_eV": 2.12, "final-state_part_in_r²SCAN_eV": -2.5}], "in_r²SCAN": {"bader_charge_without_and_with_the_hole_e": [-0.19, -1.2], "species'_gain_of_bader_electrons_with_the_hole": 0.89, "correction_for_the_hole's_images_already_included_eV": 0.0}}, {"line": "C 1s", "atom": "C5", "which_is": "C in Mo(C6H6)2, bonded to H, 2 C and Mo, and to Ru of the surface", "atoms_like_it_with_itself": 1, "bond_lengths_ang": {"H": [1.09], "C": [1.47, 1.47], "Mo": [2.41], "surface Ru": [2.25]}, "height_over_the_clean_face's_outermost_heavy_atom_ang": 2.4, "binding_energy_eV": {"r²SCAN": 284.31, "RPBE": 284.34, "PBEsol": 284.46}, "shifts": [{"from": "free Mo(C6H6)2's C bonded to H, 2 C and Mo", "eV": {"r²SCAN": -0.59, "RPBE": -0.67, "PBEsol": -0.44}, "initial-state_part_in_r²SCAN_eV": 1.76, "final-state_part_in_r²SCAN_eV": -2.35}], "in_r²SCAN": {"bader_charge_without_and_with_the_hole_e": [-0.26, -1.21], "species'_gain_of_bader_electrons_with_the_hole": 0.94, "correction_for_the_hole's_images_already_included_eV": 0.0}}, {"line": "C 1s", "atom": "C6", "which_is": "C in Mo(C6H6)2, bonded to H, 2 C and Mo, and to Ru of the surface", "atoms_like_it_with_itself": 1, "bond_lengths_ang": {"H": [1.11], "C": [1.43, 1.43], "Mo": [2.38], "surface Ru": [2.49]}, "height_over_the_clean_face's_outermost_heavy_atom_ang": 2.5, "binding_energy_eV": {"r²SCAN": 284.62, "RPBE": 284.6, "PBEsol": 284.69}, "shifts": [{"from": "free Mo(C6H6)2's C bonded to H, 2 C and Mo", "eV": {"r²SCAN": -0.28, "RPBE": -0.42, "PBEsol": -0.22}, "initial-state_part_in_r²SCAN_eV": 2.23, "final-state_part_in_r²SCAN_eV": -2.51}], "in_r²SCAN": {"bader_charge_without_and_with_the_hole_e": [-0.23, -1.3], "species'_gain_of_bader_electrons_with_the_hole": 0.85, "correction_for_the_hole's_images_already_included_eV": 0.0}}, {"line": "C 1s", "atom": "C7", "which_is": "C in Mo(C6H6)2, bonded to H, 2 C and Mo", "atoms_like_it_with_itself": 1, "bond_lengths_ang": {"H": [1.09], "C": [1.47, 1.48], "Mo": [2.23]}, "height_over_the_clean_face's_outermost_heavy_atom_ang": 2.8, "binding_energy_eV": {"r²SCAN": 283.67, "RPBE": 283.71, "PBEsol": 283.84}, "shifts": [{"from": "free Mo(C6H6)2's C bonded to H, 2 C and Mo", "eV": {"r²SCAN": -1.23, "RPBE": -1.3, "PBEsol": -1.06}, "initial-state_part_in_r²SCAN_eV": 1.14, "final-state_part_in_r²SCAN_eV": -2.37}], "in_r²SCAN": {"bader_charge_without_and_with_the_hole_e": [-0.19, -1.14], "species'_gain_of_bader_electrons_with_the_hole": 0.92, "correction_for_the_hole's_images_already_included_eV": -0.01}}, {"line": "C 1s", "atom": "C8", "which_is": "C in Mo(C6H6)2, bonded to H, 2 C and Mo", "atoms_like_it_with_itself": 5, "bond_lengths_ang": {"H": [1.08], "C": [1.39, 1.42], "Mo": [2.4]}, "height_over_the_clean_face's_outermost_heavy_atom_ang": 4.1, "doubt": "The hole draws much of an electron from the slab, although it lies over 4 Å above the surface. That state may be weak in a spectrum, whose main line would then lie higher.", "binding_energy_eV": {"r²SCAN": 284.87, "RPBE": 284.81, "PBEsol": 284.9}, "shifts": [{"from": "free Mo(C6H6)2's C bonded to H, 2 C and Mo", "eV": {"r²SCAN": -0.03, "RPBE": -0.21, "PBEsol": -0.01}, "initial-state_part_in_r²SCAN_eV": 2.23, "final-state_part_in_r²SCAN_eV": -2.26}], "in_r²SCAN": {"bader_charge_without_and_with_the_hole_e": [-0.09, -1.29], "species'_gain_of_bader_electrons_with_the_hole": 0.95, "range_of_the_like_atoms'_initial-state_shifts_from_this_one_eV": [-0.2, 0.08], "correction_for_the_hole's_images_already_included_eV": -0.01}}, {"line": "Ru 3d5/2", "atom": "Ru9", "which_is": "surface Ru bonded to 9 Ru, and to 2 C and Mo of the species", "atoms_like_it_with_itself": 1, "bond_lengths_ang": {"Ru": "2.66 to 2.82", "species C": [2.25, 2.34], "species Mo": [2.99]}, "height_over_the_clean_face's_outermost_heavy_atom_ang": 0.1, "binding_energy_eV": {"r²SCAN": 279.77, "RPBE": 279.79, "PBEsol": 279.8}, "shifts": [{"from": "the substrate's own line", "eV": {"r²SCAN": -0.23, "RPBE": -0.21, "PBEsol": -0.19}, "initial-state_part_in_r²SCAN_eV": -0.19, "final-state_part_in_r²SCAN_eV": -0.04}], "in_r²SCAN": {"bader_charge_without_and_with_the_hole_e": [0.08, -0.21], "correction_for_the_hole's_images_already_included_eV": 0.0}}, {"line": "Ru 3d5/2", "atom": "Ru10", "which_is": "surface Ru bonded to 9 Ru, and to 2 C of the species", "atoms_like_it_with_itself": 1, "bond_lengths_ang": {"Ru": "2.63 to 2.78", "species C": [2.17, 2.42]}, "height_over_the_clean_face's_outermost_heavy_atom_ang": 0.1, "binding_energy_eV": {"r²SCAN": 279.71, "RPBE": 279.73, "PBEsol": 279.74}, "shifts": [{"from": "the substrate's own line", "eV": {"r²SCAN": -0.29, "RPBE": -0.27, "PBEsol": -0.25}, "initial-state_part_in_r²SCAN_eV": -0.28, "final-state_part_in_r²SCAN_eV": -0.01}], "in_r²SCAN": {"bader_charge_without_and_with_the_hole_e": [0.09, -0.21], "correction_for_the_hole's_images_already_included_eV": 0.0}}, {"line": "Ru 3d5/2", "atom": "Ru11", "which_is": "surface Ru bonded to 9 Ru, and to C and Mo of the species", "atoms_like_it_with_itself": 1, "bond_lengths_ang": {"Ru": "2.60 to 2.76", "species C": [2.49], "species Mo": [3.12]}, "height_over_the_clean_face's_outermost_heavy_atom_ang": 0.0, "binding_energy_eV": {"r²SCAN": 279.62, "RPBE": 279.64, "PBEsol": 279.67}, "shifts": [{"from": "the substrate's own line", "eV": {"r²SCAN": -0.38, "RPBE": -0.35, "PBEsol": -0.33}, "initial-state_part_in_r²SCAN_eV": -0.31, "final-state_part_in_r²SCAN_eV": -0.07}], "in_r²SCAN": {"bader_charge_without_and_with_the_hole_e": [0.01, -0.26], "correction_for_the_hole's_images_already_included_eV": 0.0}}, {"line": "Ru 3d5/2", "atom": "Ru12", "which_is": "surface Ru bonded to 9 Ru, and to C of the species", "atoms_like_it_with_itself": 2, "bond_lengths_ang": {"Ru": "2.57 to 2.74", "species C": [2.56]}, "height_over_the_clean_face's_outermost_heavy_atom_ang": 0.0, "binding_energy_eV": {"r²SCAN": 279.68, "RPBE": 279.69, "PBEsol": 279.71}, "shifts": [{"from": "the substrate's own line", "eV": {"r²SCAN": -0.32, "RPBE": -0.31, "PBEsol": -0.28}, "initial-state_part_in_r²SCAN_eV": -0.24, "final-state_part_in_r²SCAN_eV": -0.08}], "in_r²SCAN": {"bader_charge_without_and_with_the_hole_e": [0.0, -0.27], "correction_for_the_hole's_images_already_included_eV": 0.0}}], "agreement_of_the_functionals": {"shifts_whose_sign_they_agree_on": 11, "shifts_whose_sign_they_disagree_on": 0, "other_shifts_within_0.1_eV_of_zero_in_one_or_more": 1, "their_mean_span": "0.16 eV, or 35% of the shifts' mean size"}, "clean_face's_top_atoms'_binding_energies_in_r²SCAN_eV": ["Ru bonded to 9 Ru, 0.0 Å deep: 279.65", "Ru bonded to 12 Ru, 2.0 Å deep: 280.16"], "structure": {"about": "In Å, with z along the outward normal. The atoms with lines are numbered, and the rest of the species and the slab's nearest atoms follow.", "cell_ang": [[10.788, 0.0, 0.0], [-5.394, 9.343, 0.0], [0.0, 0.0, 22.0]], "atoms": ["Mo1 0.00 0.00 0.00", "C2 3.27 -1.90 -0.17", "C3 3.18 0.96 0.14", "C4 4.44 0.28 -0.07", "C5 2.03 -1.25 0.30", "C6 -2.13 0.96 0.45", "C7 2.10 0.14 0.74", "C8 -0.31 1.22 2.05", "Ru9 1.87 -1.30 -1.94", "Ru10 3.27 1.10 -2.02", "Ru11 -2.11 1.06 -2.04", "Ru12 3.25 -3.61 -2.07", "C -2.25 -0.41 0.83", "C -1.15 1.78 1.09", "C -0.38 -0.16 2.35", "C -1.37 -0.97 1.76", "H -3.03 -1.02 0.38", "H -2.95 1.45 -0.12", "H -1.09 2.84 0.84", "H 0.46 1.83 2.51", "H 0.32 -0.60 3.05", "H -1.44 -2.03 1.99", "C 4.52 -1.16 -0.02", "H 3.26 1.98 0.53", "H 2.05 0.28 1.82", "H 1.42 -1.94 0.89", "H 3.33 -2.98 0.07", "H 5.36 -1.64 0.47", "H 5.36 0.85 0.15", "Ru 4.65 -1.27 -2.11", "Ru 5.97 1.10 -2.09", "Ru 0.57 1.21 -2.01", "Ru -3.47 -1.30 -2.12", "Ru 3.27 -5.16 -4.13", "Ru 1.92 -2.82 -4.13", "Ru -0.84 -1.31 -2.07", "Ru -2.11 -0.48 -4.13", "Ru 4.62 -2.82 -4.15", "Ru -0.77 1.84 -4.14", "Ru -3.47 1.86 -4.12", "Ru 1.94 1.85 -4.16", "Ru 3.25 -0.48 -4.14", "Ru 4.63 1.85 -4.15", "Ru 1.90 -5.89 -2.09", "Ru 0.58 -0.48 -4.13", "Ru 4.63 -5.90 -2.10", "Ru 1.91 3.43 -2.10", "Ru 4.61 3.44 -2.10", "Ru 0.54 -3.64 -2.09", "Ru 5.99 -3.61 -2.11"]}, "run_times": ["the ground state of a slab in VASP, in PBEsol and then RPBE and then r²SCAN (89 atoms): 2,014 s on 16 vCPUs (Intel Xeon).", "a core hole of a slab in VASP, in PBEsol and then RPBE and then r²SCAN, 12 runs (89 atoms): 1,301 to 3,057 s each on 16 vCPUs (AMD EPYC, Intel Xeon)."]}